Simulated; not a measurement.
{"formula": "ZrNiC", "space_group": "P-62m", "property": "band gap", "method": {"name": "HSE06, without phonons or spin–orbit coupling", "program": "dft", "known_error": "In our tests HSE06 closed several narrow gaps, of up to 0.3 eV, and an optical one of 0.75 eV. A zero can also be false where the real crystal has a lower symmetry."}, "structure": {"cell": {"a": 5.966, "c": 3.336}, "sites": [["Zr", "3f", 0.4017, 0, 0], ["Ni", "3g", 0.7496, 0, 0.5], ["C", "1a", 0, 0, 0], ["C", "2d", "1/3", "2/3", 0.5]], "relaxed_in": "r²SCAN", "starting_structure": "a guess, made by putting other elements into a known structure and scaling its cell"}, "values": {"band_gap_eV": 0.0}, "ground_state": {"method": "r²SCAN", "program": "dft", "energy_above_hull_meV_per_atom": 327, "band_gap_eV": 0.0, "magnetic_order": "none"}, "notes_on_the_results": {"notes": ["The valence and conduction bands overlap, by at least 0.61 eV."]}, "run_times": {"this_property": ["HSE06 single point with band energies (9 atoms, 200 k-points, bands at 7 k-points): 50 s on 16 vCPUs (AMD EPYC)."]}}